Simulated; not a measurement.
{"material": "amorphous SiO₂/largely crystalline HfO₂ with an oxide layer of Th, at 3.6×10¹⁴ cations/cm²", "family": "thinner and thicker dipole layers between amorphous silica and largely crystalline hafnia", "design": {"dopant": "Th", "codopant": null, "share": 50, "cations": 4}, "added_cations_1e14_per_cm2": {"Th": 3.63}, "method": "Learned potentials made this structure. NEP89 quenched the two films, and PET-MAD relaxed them, and then, with every mass set to 25 u, melted the middle of the stack at 5000 K, held it at 3200 K for 4.5 ps, cooled it to 1400 K in 9 ps and then to 100 K, and relaxed it. r²SCAN at 500 eV (PAW, Γ point, dipole correction) then relaxed it for up to 12 steps, towards 0.12 eV/Å. Atoms tagged 0 stayed where the potentials put them, and those tagged 2 moved as one body. The undoped stacks' and crystalline oxides' values were calculated beforehand in the DFT code, with the same PAW files. A threshold shift is the vacuum step of a blank, which is the same stack with a layer of HfO₂, less this stack's. The blank's layer has as many cations as this one. What HSE06 adds to the blank is taken from a blank with eight. No cell was tested for whether bonds still join the silica to the hafnia.", "check_against_measurements": "At this dose the method failed its check. With La, Al and Y, mean shifts from the blank were 0.165 V off, where predicting no shift gives 0.166, though the three came out in the measured order. From the stack with no layer, which wasn't the check's zero, they were 0.05 V off. The measured values were interpolated or scaled from other doses, and the other elements and quantities are unchecked at this one. No measured shift was compared for Th.", "limits": "There is no silicon channel, gate metal or fixed charge, and the layer was put at the interface by hand. The potentials have no explicit long-range electrostatics. PET-MAD's energies favour large dipoles more than r²SCAN's do, so it probably exaggerates differences between layers. The slab's free faces can set its gap. The melt's height is fixed by an assumed volume for each oxide, which the added thickness mostly repeats.", "note": "This is one small glass. Its step scatters from glass to glass by 0.6 to 1.2 V, depending on the layer, so only the mean of many is a prediction. A state's shares are as the DFT code divides it among the atoms, and another division would give other shares.", "zero_of_the_shifts": "The blank only adds HfO₂ to HfO₂, which should shift nothing, yet its vacuum step lies 0.21 ± 0.05 V from that of the stack with no layer, for an unknown cause. So the zero of these shifts is unsure by about that much, and those from the blank were mostly more negative than the measured ones.", "threshold_shift_of_all_cells_V": {"mean": -0.391, "standard_error": 0.071, "cells": 128, "mean_from_the_stack_with_no_layer": -0.178}, "r2SCAN": {"vacuum_step_hafnia_less_silica_eV": -2.051, "slab_gap_eV": 3.568, "highest_filled_state_shares": {"O": 0.94, "Si": 0.01, "Hf": 0.04, "Th": 0.01}, "lowest_empty_state_shares": {"O": 0.4, "Si": 0.0, "Hf": 0.6, "Th": 0.0}, "threshold_shift_V": -0.195, "largest_force_left_eV_per_angstrom": 0.093, "dopants": {"Th": {"effective_coordination_number": 5.79, "oxygen_bond_angstrom": 2.348, "share_of_its_oxygens_on_Si": 0.57, "share_of_its_oxygens_on_Hf": 0.81}}, "Si_O_Si_bridges": 38, "oxygens_on_one_Si": 20, "O_O_bonds": 0}, "structure_from_the_learned_potentials": {"cell_angstrom": [10.5, 10.5, 28.0], "elements": "O O O O Si Si O Si Si Si Si O O Si O O O O Si O O O Si O O O Si Si O Si Si Si Si O O O O Si O O O Si O Si O O O O Si O O O O O O Si Si O Si O O O O O Si O O O O Si O O Hf O O O O O O O O O O O O O O Hf O Hf O Hf O O Hf O O O O O Hf Hf O Hf O O O O O Hf O Hf Hf Hf O Hf O Hf O Hf O O O O O O Hf Hf Hf O Hf O O O Hf Hf Hf O O O O Hf Hf O O O Th Th O O O Th O Th O O", "tags": "111001101011111101001001001001000101011101111011100000110100111010100101112111121122211222112212121121212222222112221212121211122212112121121112111111111111", "positions_angstrom": [[10.339, 4.276, 9.168], [1.356, 5.295, 11.012], [7.664, 5.604, 19.259], [1.158, 9.436, 7.197], [10.282, 9.322, 8.003], [1.062, 4.975, 12.54], [5.972, 2.556, 11.022], [3.871, 9.848, 6.511], [0.892, 1.718, 12.618], [7.702, 5.45, 6.462], [3.449, 9.137, 9.599], [5.909, 6.591, 11.134], [2.048, 2.924, 10.236], [9.859, 7.649, 12.858], [3.579, 7.523, 9.898], [9.272, 4.635, 14.397], [6.388, 6.367, 6.263], [2.433, 1.51, 12.843], [8.786, 3.986, 8.856], [4.925, 8.612, 6.341], [2.335, 5.052, 13.512], [4.45, 1.598, 8.832], [5.206, 7.167, 7.024], [0.231, 8.687, 11.98], [5.641, 7.363, 8.589], [8.546, 9.056, 5.423], [6.768, 7.321, 12.325], [4.771, 2.083, 7.319], [7.656, 3.997, 5.728], [1.352, 4.28, 9.731], [1.164, 9.407, 5.585], [3.706, 4.853, 7.919], [9.131, 0.048, 5.826], [4.668, 5.069, 9.28], [3.899, 6.18, 6.984], [8.064, 3.819, 10.272], [9.299, 10.493, 7.456], [7.391, 3.029, 11.525], [6.305, 8.887, 12.356], [5.07, 9.24, 15.064], [9.624, 7.906, 7.542], [0.602, 9.783, 10.864], [3.72, 8.484, 13.053], [7.051, 1.015, 15.608], [4.566, 9.771, 10.636], [0.422, 7.996, 5.177], [2.12, 9.689, 10.333], [3.139, 7.511, 15.696], [4.952, 6.592, 9.818], [3.931, 3.467, 7.087], [6.352, 2.299, 7.187], [4.395, 0.877, 6.276], [0.125, 0.099, 5.119], [2.744, 9.601, 5.326], [0.021, 1.288, 13.949], [3.439, 4.173, 14.321], [9.46, 7.758, 5.907], [0.39, 0.794, 11.39], [7.792, 2.586, 6.533], [8.871, 6.288, 5.687], [7.334, 3.902, 12.929], [8.428, 1.902, 12.056], [0.158, 6.231, 13.049], [8.246, 1.367, 5.544], [4.787, 9.468, 12.276], [8.867, 2.793, 7.745], [2.6, 3.01, 15.166], [2.251, 5.004, 8.618], [7.91, 5.144, 8.068], [3.563, 8.727, 14.724], [3.472, 9.816, 8.099], [10.211, 9.44, 9.584], [4.438, 1.033, 18.52], [2.553, 10.033, 14.898], [1.401, 9.522, 22.878], [6.543, 0.758, 17.145], [0.428, 3.376, 12.606], [7.884, 10.13, 15.227], [6.452, 8.22, 17.152], [6.643, 6.024, 22.88], [3.824, 4.145, 17.973], [10.248, 6.171, 18.404], [1.715, 7.772, 21.061], [9.459, 9.527, 22.828], [9.455, 6.031, 22.835], [5.802, 1.565, 14.816], [2.712, 1.96, 19.125], [5.496, 0.774, 22.449], [4.246, 4.281, 20.868], [8.088, 6.027, 21.359], [0.422, 8.323, 16.991], [5.91, 8.108, 18.979], [4.246, 0.774, 20.863], [6.971, 4.276, 21.065], [9.37, 4.386, 18.684], [6.97, 0.775, 21.064], [5.804, 2.289, 19.17], [4.202, 6.034, 22.826], [1.452, 9.673, 19.261], [6.407, 6.817, 13.824], [5.5, 4.276, 22.452], [7.689, 0.842, 18.711], [6.97, 7.776, 21.067], [5.834, 4.391, 18.896], [1.719, 0.774, 21.061], [9.498, 0.775, 20.874], [9.457, 2.525, 22.83], [6.644, 9.526, 22.881], [1.716, 4.278, 21.055], [2.834, 9.523, 21.345], [4.202, 9.526, 22.818], [0.646, 1.013, 18.921], [3.438, 6.014, 17.116], [0.253, 0.774, 22.456], [9.497, 4.278, 20.876], [5.495, 7.775, 22.453], [1.725, 5.007, 16.629], [0.254, 4.274, 22.456], [8.175, 2.182, 15.406], [0.251, 7.772, 22.459], [9.466, 0.391, 17.904], [1.4, 6.02, 22.879], [4.651, 9.585, 18.835], [1.4, 2.527, 22.872], [9.057, 4.441, 16.795], [7.565, 9.446, 19.348], [9.05, 2.812, 13.726], [2.836, 6.025, 21.347], [8.086, 9.526, 21.357], [4.203, 2.526, 22.817], [2.277, 3.049, 17.261], [6.644, 2.525, 22.876], [4.369, 5.068, 15.309], [8.355, 2.63, 19.3], [8.088, 2.525, 21.355], [0.825, 7.766, 18.911], [2.835, 2.527, 21.343], [1.238, 1.096, 16.988], [0.527, 3.09, 18.539], [9.498, 7.772, 20.875], [3.816, 1.516, 16.714], [6.878, 8.353, 15.304], [3.835, 1.353, 14.573], [4.245, 7.774, 20.865], [9.829, 8.246, 14.371], [8.025, 6.705, 15.784], [10.222, 6.117, 15.904], [3.967, 1.925, 10.957], [4.292, 3.196, 13.365], [2.457, 6.728, 18.797], [8.398, 7.342, 12.18], [6.956, 4.768, 15.177], [5.075, 6.307, 18.478], [0.129, 10.136, 15.727], [6.436, 4.076, 17.119], [4.66, 0.456, 12.819]]}, "structure_after_r2SCAN": {"cell_angstrom": [10.5, 10.5, 28.0], "elements": "O O O O Si Si O Si Si Si Si O O Si O O O O Si O O O Si O O O Si Si O Si Si Si Si O O O O Si O O O Si O Si O O O O Si O O O O O O Si Si O Si O O O O O Si O O O O Si O O Hf O O O O O O O O O O O O O O Hf O Hf O Hf O O Hf O O O O O Hf Hf O Hf O O O O O Hf O Hf Hf Hf O Hf O Hf O Hf O O O O O O Hf Hf Hf O Hf O O O Hf Hf Hf O O O O Hf Hf O O O Th Th O O O Th O Th O O", "tags": "111001101011111101001001001001000101011101111011100000110100111010100101112111121122211222112212121121212222222112221212121211122212112121121112111111111111", "positions_angstrom": [[10.329, 4.321, 9.141], [1.315, 5.374, 10.979], [7.36, 5.777, 19.249], [1.158, 9.436, 7.197], [10.282, 9.322, 8.003], [0.959, 5.072, 12.497], [5.868, 2.733, 11.054], [3.871, 9.848, 6.511], [0.815, 1.831, 12.568], [7.702, 5.45, 6.462], [3.425, 9.168, 9.604], [5.842, 6.674, 11.124], [1.98, 2.965, 10.267], [9.769, 7.749, 12.824], [3.53, 7.55, 9.87], [9.212, 4.694, 14.438], [6.388, 6.367, 6.263], [2.353, 1.683, 12.831], [8.786, 3.986, 8.856], [4.925, 8.612, 6.341], [2.216, 5.166, 13.483], [4.45, 1.598, 8.832], [5.206, 7.167, 7.024], [0.197, 8.764, 11.978], [5.641, 7.363, 8.589], [8.546, 9.056, 5.423], [6.665, 7.388, 12.332], [4.771, 2.083, 7.319], [7.656, 3.997, 5.728], [1.324, 4.325, 9.727], [1.164, 9.407, 5.585], [3.706, 4.853, 7.919], [9.131, 0.048, 5.826], [4.65, 5.091, 9.282], [3.899, 6.18, 6.984], [8.074, 3.81, 10.27], [9.299, 10.493, 7.456], [7.324, 3.104, 11.526], [6.189, 8.951, 12.476], [4.873, 9.24, 15.092], [9.624, 7.906, 7.542], [0.583, 9.851, 10.855], [3.556, 8.558, 13.039], [6.931, 1.106, 15.552], [4.549, 9.768, 10.65], [0.422, 7.996, 5.177], [2.116, 9.777, 10.349], [2.821, 7.627, 15.654], [4.904, 6.624, 9.802], [3.931, 3.467, 7.087], [6.352, 2.299, 7.187], [4.395, 0.877, 6.276], [0.125, 0.099, 5.119], [2.744, 9.601, 5.326], [-0.048, 1.389, 13.907], [3.304, 4.309, 14.337], [9.46, 7.758, 5.907], [0.337, 0.863, 11.362], [7.792, 2.586, 6.533], [8.871, 6.288, 5.687], [7.321, 4.032, 12.898], [8.293, 1.934, 12.097], [0.014, 6.302, 12.977], [8.246, 1.367, 5.544], [4.668, 9.52, 12.3], [8.867, 2.793, 7.745], [2.429, 3.151, 15.153], [2.251, 5.004, 8.618], [7.91, 5.144, 8.068], [3.352, 8.819, 14.699], [3.472, 9.816, 8.099], [10.218, 9.45, 9.581], [4.17, 1.132, 18.519], [2.388, 10.157, 14.853], [1.052, 9.662, 22.85], [6.414, 0.891, 17.084], [0.317, 3.479, 12.549], [7.734, 10.211, 15.151], [6.421, 8.37, 17.11], [6.294, 6.164, 22.853], [3.562, 4.283, 17.95], [9.998, 6.295, 18.418], [1.366, 7.911, 21.033], [9.11, 9.667, 22.8], [9.106, 6.171, 22.808], [5.677, 1.64, 14.762], [2.435, 2.098, 19.093], [5.147, 0.914, 22.422], [3.897, 4.421, 20.84], [7.739, 6.167, 21.331], [0.208, 8.442, 16.972], [5.766, 8.205, 18.884], [3.897, 0.914, 20.835], [6.622, 4.416, 21.037], [9.091, 4.521, 18.666], [6.621, 0.915, 21.037], [5.484, 2.419, 19.143], [3.853, 6.174, 22.798], [1.284, 9.803, 19.244], [6.249, 6.824, 13.784], [5.151, 4.415, 22.425], [7.508, 0.953, 18.659], [6.621, 7.916, 21.04], [5.535, 4.495, 18.825], [1.37, 0.914, 21.033], [9.149, 0.915, 20.847], [9.108, 2.665, 22.802], [6.296, 9.666, 22.853], [1.367, 4.418, 21.028], [2.485, 9.663, 21.317], [3.854, 9.666, 22.79], [0.432, 1.147, 18.872], [3.188, 6.158, 17.088], [-0.096, 0.913, 22.428], [9.148, 4.418, 20.848], [5.146, 7.915, 22.426], [1.481, 5.118, 16.608], [-0.095, 4.414, 22.429], [8.072, 2.26, 15.37], [-0.098, 7.912, 22.431], [9.269, 0.512, 17.861], [1.051, 6.16, 22.851], [4.524, 9.692, 18.76], [1.051, 2.667, 22.844], [8.736, 4.614, 16.8], [7.369, 9.576, 19.324], [8.978, 2.904, 13.711], [2.487, 6.165, 21.32], [7.737, 9.666, 21.329], [3.854, 2.666, 22.789], [2.036, 3.183, 17.226], [6.295, 2.665, 22.849], [4.179, 5.236, 15.345], [8.027, 2.787, 19.266], [7.739, 2.665, 21.328], [0.57, 7.902, 18.885], [2.486, 2.667, 21.315], [1.048, 1.225, 16.96], [0.236, 3.205, 18.504], [9.149, 7.912, 20.847], [3.635, 1.639, 16.692], [6.72, 8.445, 15.227], [3.697, 1.486, 14.573], [3.896, 7.914, 20.837], [9.747, 8.339, 14.339], [7.85, 6.798, 15.679], [10.022, 6.251, 15.9], [3.913, 1.948, 10.934], [4.232, 3.342, 13.452], [2.182, 6.839, 18.79], [8.292, 7.472, 12.175], [6.798, 4.825, 15.146], [4.829, 6.463, 18.354], [-0.041, 10.254, 15.672], [6.182, 4.143, 17.096], [4.509, 0.515, 12.818]]}, "run_times": ["melt and quench of 2 cells with the learned potential PET-MAD, 64 runs (156 atoms): 2,173 to 4,870 s each on 4 vCPUs (AMD EPYC, Intel Xeon).", "r²SCAN relaxation, 128 runs (156 atoms): 116 to 802 s each on 16 vCPUs (AMD EPYC, Intel Xeon).", "HSE06 single point, 4 runs (156 atoms): 356 to 681 s each on 16 vCPUs (AMD EPYC, Intel Xeon)."]}